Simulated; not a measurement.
{"formula": "Zn2AlCr3S8", "space_group": "R-3m", "property": "dielectric response", "method": {"name": "r²SCAN finite displacements for the vibrations and the Born charges, by forces and Berry phases, and HSE06 perturbation theory for the electronic permittivity, at 0 K, in its magnetic order", "program": "dft", "known_error": "In our tests of this method on magnetic insulators in which HSE06 gave a value, most of them with a U, the electronic permittivity was typically 5% from the measured one (12 crystals, whose mean errors reached 10%), and the static one typically 7% (15, many measured at room temperature, whose mean errors reached 21%)."}, "notes": ["The indices and the reflectance, at normal incidence, hold well below the gap and above the vibrations, and the polarisability is by Clausius and Mossotti's relation. A single permittivity is a mean over directions, and the single index and the reflectance follow from the mean electronic permittivity. The principal indices are listed lowest first, and the birefringence is their spread.", "Tensors have x along a and y in the plane of a and b, and a Born tensor is that of the atom at its site's listed position, with a row for each direction of the field. An element's sites are numbered in the structure's order.", "The listed frequencies are harmonic, at Γ and transverse, with each degenerate set given once. Stability away from Γ wasn't calculated.", "The remaining notes are on the crystal's structure and ground state.", "r²SCAN can choose the wrong magnetic order, or give one to a crystal that really has none."], "caution": "Some of these results are doubtful; see the notes after them.", "values": {"static_permittivity": 10.3, "electronic_permittivity": 6.99, "ionic_permittivity": 3.27, "refractive_index": 2.64, "principal_refractive_indices": [2.592, 2.67, 2.67], "birefringence": 0.078, "reflectance_below_the_gap": 0.204, "electronic_polarisability_Å3_per_formula_unit": 39.8, "static_permittivity_tensor": [[10.3, 0, 0], [0, 10.3, 0], [0, 0, 10.2]], "electronic_permittivity_tensor": [[7.13, 0, 0], [0, 7.13, 0], [0, 0, 6.72]], "born_charges_e": [{"site": "Zn", "mean": 2.25, "tensor": [[2.12, 0, 0], [0, 2.12, 0], [0, 0, 2.52]]}, {"site": "Al", "mean": 2.99, "tensor": [[2.32, 0, 0], [0, 2.32, 0], [0, 0, 4.33]]}, {"site": "Cr", "mean": 2.19, "tensor": [[1.8, 0, 0], [0, 3.23, -0.39], [0, -0.27, 1.54]]}, {"site": "S1", "mean": -1.73, "tensor": [[-1.66, 0, 0], [0, -1.66, 0], [0, 0, -1.86]]}, {"site": "S2", "mean": -1.77, "tensor": [[-1.81, 0.02, 0.21], [0.02, -1.79, -0.12], [0.33, -0.19, -1.71]]}], "infrared_active_frequencies_cm-1": [126, 128, 142, 208, 258, 265, 306, 320, 321, 327, 339, 370, 389, 406], "permittivity_that_each_adds": [0.4, 0.1, 0.02, 0.06, 0.11, 0.1, 0.01, 0.01, 0.02, 1.15, 0.82, 0.09, 0.38, 0.02], "other_optical_frequencies_cm-1": [131, 132, 141, 230, 245, 254, 289, 295, 309, 345, 346, 393], "highest_polar_longitudinal_frequency_cm-1": 420}, "structure": {"cell": {"a": 7.076, "c": 17.315}, "sites": [["Zn", "6c", 0, 0, 0.3756], ["Al", "3a", 0, 0, 0], ["Cr", "9d", 0.5, 0, 0.5], ["S", "6c", 0, 0, 0.2407], ["S", "18h", 0.1538, 0.8462, 0.0863]], "relaxed_in": "r²SCAN", "starting_structure": "a guess, made by putting other elements into another crystal's structure, and relaxing or resizing it with learned potentials"}, "ground_state": {"method": "r²SCAN", "program": "dft", "energy_above_hull_meV_per_atom": 0, "magnetic_order": "antiferromagnetic"}, "notes_on_the_results": {"notes": ["Those differ slightly, which adds to the error of any difference between the runs, and can by itself fail a check.", "Perturbation theory here doesn't take r²SCAN with spin, so the electronic permittivity is HSE06's, on the same structure. The field's k-mesh was a little too coarse. So HSE06's response is corrected by half of the change that PBEsol+U shows from that mesh to a converged one, since HSE06's electronic permittivity changed by about that share in our tests. Uncorrected, the mean electronic permittivity is 6.92.", "Of the 3.27 that the ions add to the mean permittivity, 1.15 comes from the vibration at 327 cm⁻¹ (kinetic energy 52% Cr and 47% S), 0.82 from that at 339 cm⁻¹ (47% S, 31% Al and 21% Cr) and 0.40 from that at 126 cm⁻¹ (51% Zn, 24% Cr and 24% S). The polar vibrations' mean frequency, weighted by what each adds and taken over inverse squares, is 238 cm⁻¹.", "The lowest optical vibration's kinetic energy is 51% Zn, 24% Cr and 24% S, and the highest one's 60% S and 32% Al.", "The structure's symmetry forbids piezoelectricity.", "For comparison, the crystal was relaxed again and calculated wholly in PBEsol, with a U of 2.8 eV on Cr. Its volume there is 1.5% smaller. Its gap on the k-mesh is then 1.46 eV. That gives a mean electronic permittivity of 8.63 and a static one of 11.4, with the lowest vibration at 121 cm⁻¹. That relaxation, and any run in PBEsol with phonons or Berry phases, count in this record's times, but not in its values.", "The remaining notes are on the crystal's structure and ground state.", "Without a U, the gap in r²SCAN of a compound with moments on an open d shell can be several times too narrow."]}, "run_times": {"this_property": ["r²SCAN finite-difference Γ-point phonons with their ground state (28 atoms, 32 k-points, spin-polarised): 2.7 min on 16 vCPUs (AMD EPYC).", "r²SCAN single point with Berry-phase polarisation, 12 runs (28 atoms, 4×4×4 k-mesh, spin-polarised): 15 to 85 s each on 16 vCPUs (Intel Xeon), summing to 12 min.", "HSE06 single point (28 atoms, 16 k-points, spin-polarised): 57 s on 16 vCPUs (Intel Xeon).", "HSE06 DFPT permittivity and Born charges with their ground state (28 atoms, 16 k-points, spin-polarised): 17 min on 32 vCPUs (AMD EPYC).", "PBEsol+U single point (28 atoms, 25 k-points, spin-polarised): 14 s on 4 vCPUs (AMD EPYC).", "PBEsol+U single point, 2 runs (28 atoms, 108 k-points, spin-polarised): 11 to 18 s each on 16 vCPUs.", "PBEsol+U single point with band energies, 4 runs (28 atoms, 108 k-points, spin-polarised): from 14 s (bands at 19 k-points) to 35 s (bands at 27 k-points) on 16 vCPUs, summing to 88 s.", "PBEsol+U DFPT permittivity and Born charges with their ground state (28 atoms, 16 k-points, spin-polarised): 2.0 min on 16 vCPUs (Intel Xeon).", "PBEsol+U DFPT permittivity and Born charges with their ground state (28 atoms, 32 k-points, further k-points of its own for the field's response, spin-polarised): 2.5 min on 16 vCPUs (Intel Xeon).", "PBEsol+U relaxation (28 atoms, 25 k-points, spin-polarised, 5 steps): 11 s on 16 vCPUs (AMD EPYC).", "PBEsol+U DFPT Γ-point phonons, permittivity and Born charges with their ground state (28 atoms, 32 k-points, further k-points of its own for the field's response, spin-polarised): 2.4 min on 16 vCPUs (AMD EPYC).", "Together these used 16 vCPU-hours."]}}